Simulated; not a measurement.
{"formula": "C9H20Cl2O4Ti", "space_group": "P-1", "property": "band gap", "method": {"name": "HSE06, without phonons or spin–orbit coupling, but for the values that name the coupling", "program": "dft", "known_error": "In our tests on crystals of molecules or rare-gas atoms, HSE06's gap was 2 to 4.6 eV narrower than our G₀W₀'s and 3.8 narrower than one measured band gap, though 0.3 above one edge of absorption."}, "notes": ["Coordinates of k are in the reciprocal axes of the conventional cell."], "structure": {"cell": {"a": 7.694, "b": 9.483, "c": 10.407, "alpha": 71.59, "beta": 81.88, "gamma": 68.04}, "sites": [["Ti", "2i", 0.0789, 0.1215, 0.3911], ["H", "2i", 0.0744, 0.7156, 0.3736], ["H", "2i", 0.082, 0.1267, 0.9186], ["H", "2i", 0.0697, 0.6298, 0.9641], ["H", "2i", 0.1203, 0.8868, 0.8835], ["H", "2i", 0.1395, 0.8639, 0.2435], ["H", "2i", 0.1242, 0.2843, 0.7887], ["H", "2i", 0.1478, 0.4724, 0.1137], ["H", "2i", 0.2492, 0.7061, 0.7461], ["H", "2i", 0.2517, 0.3809, 0.9039], ["H", "2i", 0.2646, 0.6103, 0.0505], ["H", "2i", 0.2759, 0.2444, 0.5809], ["H", "2i", 0.3142, 0.1117, 0.8633], ["H", "2i", 0.3548, 0.85, 0.8174], ["H", "2i", 0.3371, 0.4968, 0.4527], ["H", "2i", 0.3555, 0.3783, 0.3467], ["H", "2i", 0.3752, 0.6451, 0.2128], ["H", "2i", 0.4411, 0.0481, 0.6383], ["H", "2i", 0.4439, 0.3501, 0.9986], ["H", "2i", 0.4215, 0.3999, 0.698], ["H", "2i", 0.4492, 0.6588, 0.5587], ["C", "2i", 0.042, 0.8434, 0.3285], ["C", "2i", 0.1583, 0.0807, 0.7222], ["C", "2i", 0.1703, 0.1554, 0.8296], ["C", "2i", 0.2069, 0.9039, 0.7907], ["C", "2i", 0.1936, 0.5451, 0.0214], ["C", "2i", 0.2965, 0.1177, 0.607], ["C", "2i", 0.3242, 0.4409, 0.9392], ["C", "2i", 0.4312, 0.434, 0.3839], ["C", "2i", 0.4947, 0.5479, 0.2676], ["O", "2i", 0.0728, 0.9052, 0.4288], ["O", "2i", 0.1757, 0.8215, 0.7066], ["O", "2i", 0.2688, 0.0869, 0.4894], ["O", "2i", 0.394, 0.5376, 0.8243], ["Cl", "2i", 0.0324, 0.6049, 0.6424], ["Cl", "2i", 0.2453, 0.111, 0.1885]], "relaxed_in": "r²SCAN+rVV10", "starting_structure": "a measured one from the Crystallography Open Database"}, "values": {"band_gap_eV": 4.18, "gap_type": "direct", "valence_top_at": "zone-boundary point k = (0, 0, 0.5)", "conduction_bottom_at": "zone-boundary point k = (0, 0, 0.5)", "least_direct_gap_eV": 4.18, "band_gap_with_spin_orbit_eV": 4.18}, "ground_state": {"method": "r²SCAN+rVV10", "program": "dft", "energy_above_hull_meV_per_atom": 107, "band_gap_eV": 2.97, "magnetic_order": "none"}, "notes_on_the_results": {"notes": ["The conduction bands are as low at the zone-boundary point k = (0.5, 0, 0.5), to within 0.01 eV.", "Spin–orbit coupling doesn't change the gap in r²SCAN on this structure, and so is taken not to change HSE06's.", "The remaining notes are on the crystal's structure and ground state.", "Its volume ends 5% smaller than in the measured structure from which it began. The calculation leaves out thermal and zero-point expansion."]}, "run_times": {"this_property": ["HSE06 single point with band energies (72 atoms, 18 k-points, bands at 6 k-points): 73 s on 32 vCPUs (Intel Xeon).", "r²SCAN single point, 2 runs (72 atoms): 9 s (18 k-points) and 55 s (60 k-points) on 16 vCPUs.", "r²SCAN single point with band energies, 2 runs (72 atoms, 18 k-points): 12 s (bands at 22 k-points) and 20 s (bands at 66 k-points) on 16 vCPUs (AMD EPYC).", "r²SCAN+SOC single point with band energies (72 atoms, 18 k-points, with a search for the band edges over many further k-points): 30 s on 16 vCPUs (Intel Xeon).", "Together these used 73 vCPU-minutes.", "Of these, the runs added for a study of the band edges with spin–orbit coupling (methods run: r²SCAN, r²SCAN+SOC) used 34 vCPU-minutes.", "A calculation may also rest on runs that weren't added for it."]}}